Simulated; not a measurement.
{"formula": "Hf4GaSb", "space_group": "P4/mcc", "property": "electric field gradients and quadrupole couplings", "method": {"name": "r²SCAN", "program": "dft", "known_error": "In our tests on 74 crystals, 83 quadrupole couplings of various elements lay typically 10% from the measured ones, and within 25% four times in five, though small ones can be far off."}, "notes": ["The gradients are for atoms at rest. Vzz is the tensor's principal value of largest size. A coupling is the size of eQVzz/h, for the isotope's tabulated quadrupole moment Q (Stone, IAEA, INDC(NDS)-0833, 2021).", "Spin–orbit coupling is left out, which can move the gradients at and beside Hf and Sb. In our tests it moved some heavy elements' by next to nothing, and Bi's in Bi₂Se₃ by over half."], "caution": "Some of these results are doubtful; see the notes after them.", "structure": {"cell": {"a": 6.718, "c": 5.515}, "sites": [["Hf", "8m", 0.1434, 0.3375, 0], ["Ga", "2a", 0, 0, 0.25], ["Sb", "2c", 0.5, 0.5, 0.25]], "relaxed_in": "r²SCAN", "starting_structure": "a calculated one from the Alexandria database"}, "values": {"sites": {"Hf": {"Vzz_1e21_V_per_m2": 9.03, "asymmetry": 0.07, "isotope": "177Hf", "quadrupole_coupling_size_MHz": 736, "highest_NQR_line_MHz": 158}, "Ga": {"Vzz_1e21_V_per_m2": 7.36, "asymmetry": 0.0, "isotope": "69Ga", "quadrupole_coupling_size_MHz": 30.4, "highest_NQR_line_MHz": 15.2}, "Sb": {"Vzz_1e21_V_per_m2": 24.9, "asymmetry": 0.0, "Vzz_axis": "along c (towards a neighbouring Sb)", "isotope": "121Sb", "quadrupole_coupling_size_MHz": 327, "highest_NQR_line_MHz": 98.1}}}, "ground_state": {"method": "r²SCAN", "program": "dft", "energy_above_hull_meV_per_atom": 73, "magnetic_order": "none"}, "notes_on_the_results": {"notes": ["By Löwdin's projections, Sb's p orbital along the axis of Vzz holds 0.99 electrons, and the two across it 1.29 each on average. These counts move charge from anions to cations, so they compare only between sites with like neighbours, and to about 0.03 electron. In our tests such counts followed large changes of a gradient, but not always those of about 10%.", "At Hf and Ga, a coarser mesh of k-points may change the gradient by up to a quarter, or by 0.04 × 10²¹ V/m² where it is small."]}, "run_times": {"this_property": ["r²SCAN single point with electric field gradients (12 atoms, 768 k-points): 26 s on 16 vCPUs (Intel Xeon).", "r²SCAN single point with electric field gradients (12 atoms, 360 k-points): 64 s on 4 vCPUs (Intel Xeon).", "r²SCAN single point (12 atoms, 360 k-points): 83 s on 4 vCPUs (Intel Xeon).", "Together these used 17 vCPU-minutes."]}}